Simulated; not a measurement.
{"formula": "YAu2Al2", "space_group": "P4/nmm", "property": "Bader charges", "method": {"name": "r²SCAN, with Bader's analysis of the density", "program": "our DFT code", "known_error": "In our tests on over 100 crystals, our DFT code's and VASP's mean charges of an element differed by 0.01 e in the median, and by about 0.3 e at most, in perchlorates, where our DFT code's match a calculation with all the electrons."}, "notes": ["Sites are numbered by element in the order of the structure's list, and are given only where an element's atoms differ by 0.05 e or more.", "A Bader charge is not an oxidation state: in a salt it's usually smaller, and in an alloy it also counts how the atoms share the space.", "Our own script averages the atoms' charges, and gives any maximum of the density on a bond between two like atoms of a non-metal or metalloid to those atoms.", "Electrons between the atoms, as in an electride, count as an atom's unless the density has a maximum there.", "The values leave out spin–orbit coupling."], "structure": {"origin_choice": 2, "cell": {"a": 4.31, "c": 10.477}, "sites": [["Y", "2c", 0.25, 0.25, 0.249], ["Au", "2a", 0.75, 0.25, 0], ["Au", "2c", 0.25, 0.25, 0.6335], ["Al", "2b", 0.75, 0.25, 0.5], ["Al", "2c", 0.25, 0.25, 0.8681]], "relaxed_in": "r²SCAN", "starting_structure": "a calculated one from the Alexandria database"}, "values": {"mean_charges_e": {"Y": 1.77, "Au": -2.58, "Al": 1.69}, "charges_of_unlike_sites_e": {"Au1": -1.91, "Au2": -3.25}, "mean_basin_volumes_Å3": {"Y": 16.5, "Au": 32.1, "Al": 8.3}}, "ground_state": {"method": "r²SCAN", "program": "our DFT code", "energy_above_hull_meV_per_atom": 0, "magnetic_order": "none"}, "run_times": {"this_property": ["Our DFT code, r²SCAN single point with Bader charges (10 atoms, 432 k-points): 22 s on 4 vCPUs (AMD EPYC)."]}}